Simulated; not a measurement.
{"formula": "Ga3O3N", "space_group": "Pm", "property": "band gap", "method": {"name": "HSE06, without phonons or spin–orbit coupling, but for the values that name the coupling", "program": "dft", "known_error": "In our tests on 31 oxides and halides of Zn, Cd, Ga, In, Ge, Sn or Sb, HSE06's gap was nearly always narrower than the measured one, by 0.55 eV on average."}, "notes": ["Coordinates of k are in the reciprocal axes of the conventional cell."], "caution": "The crystal's structure or ground state is in some doubt; see the notes after the results.", "structure": {"cell": {"a": 7.999, "b": 6.338, "c": 8.13, "beta": 119.33}, "sites": [["Ga", "1a", 0, 0, 0], ["Ga", "1a", 0.0629, 0, 0.6325], ["Ga", "1a", 0.4261, 0, 0.0648], ["Ga", "1b", 0.0732, 0.5, 0.6398], ["Ga", "1b", 0.4203, 0.5, 0.0544], ["Ga", "1b", 0.9909, 0.5, 0.0036], ["Ga", "2c", 0.2252, 0.2501, 0.3865], ["Ga", "2c", 0.5853, 0.2568, 0.8177], ["Ga", "2c", 0.6639, 0.2433, 0.4653], ["O", "1a", 0.1669, 0, 0.896], ["O", "1a", 0.534, 0, 0.9033], ["O", "1b", 0.1533, 0.5, 0.8954], ["O", "1b", 0.801, 0.5, 0.5191], ["O", "2c", 0.1553, 0.2507, 0.5847], ["O", "2c", 0.4895, 0.2518, 0.1996], ["O", "2c", 0.4946, 0.251, 0.5593], ["O", "2c", 0.8521, 0.2469, 0.9017], ["N", "1a", 0.1509, 0, 0.2569], ["N", "1a", 0.8016, 0, 0.5119], ["N", "1b", 0.1422, 0.5, 0.2592], ["N", "1b", 0.5313, 0.5, 0.9039]], "relaxed_in": "r²SCAN", "starting_structure": "a calculated one from the Alexandria database"}, "values": {"band_gap_eV": 2.54, "gap_type": "indirect", "valence_top_at": "zone-boundary point k = (0, 0, 0.5)", "conduction_bottom_at": "Γ", "least_direct_gap_eV": 2.58, "least_direct_gap_at": "Γ", "band_gap_with_spin_orbit_eV": 2.54}, "ground_state": {"method": "r²SCAN", "program": "dft", "energy_above_hull_meV_per_atom": 71, "band_gap_eV": 1.59, "magnetic_order": "none"}, "notes_on_the_results": {"notes": ["Spin–orbit coupling doesn't change the gap in r²SCAN on this structure, and so is taken not to change HSE06's.", "The remaining notes are on the crystal's structure and ground state.", "Another structure of this formula, one from the Materials Project in space group R-3m, lies 22 meV per atom below the crystal."]}, "run_times": {"this_property": ["HSE06 single point with band energies (28 atoms, 36 k-points, bands at 7 k-points): 60 s on 16 vCPUs (AMD EPYC).", "r²SCAN+SOC single point with band energies (28 atoms, 36 k-points, with a search for the band edges over many further k-points): 2.4 min on 16 vCPUs (Intel Xeon).", "Together these used 54 vCPU-minutes.", "Of these, the runs added for a study of the band edges with spin–orbit coupling (methods run: r²SCAN+SOC) used 38 vCPU-minutes.", "A calculation may also rest on runs that weren't added for it."]}}